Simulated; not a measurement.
{"step": "SiI3N(C(CH3)(NCH3))(CH3)* → SiI2N(C(CH3)(NCH3))(CH3)* + I*", "face": "CoSi₂(110)", "about": "Part of a network of reactions for the thermal atomic layer deposition of CoSi2 on itself. The slab was cut from the crystal at rev-vdW-DF2's lattice (a = 5.349 Å), and is 7.6 Å thick, with its lowest 60% of atoms held and Co and Si outermost. In rev-vdW-DF2 its surface energy is 16% above that of the lowest face that was tried, (111), at chemical potentials midway between those of the film's equilibria with its two neighbouring solids. In rev-vdW-DF2's tests of this slab with Cl, CO and an adatom, a finer k-mesh than the energies' moved an energy of adsorption by up to 0.03 eV (1.8%), a wider cell (where the site was the same) by 0.02 eV (1.3%), and more held layers by 0.03 eV (1.8%), where the percentages are of those energies' mean size.", "method": "Plane-wave PAW DFT in our DFT code. rev-vdW-DF2 made the structures and vibrations, from starts that learned potentials proposed, and r²SCAN+rVV10, optB88-vdW and RPBE are single points on those structures. optB88-vdW is close kin to rev-vdW-DF2, so their agreement shows little, and RPBE has no dispersion, so it binds large fragments too weakly. A star marks what is adsorbed. Each fragment is alone in its cell on a clean face, where a film that grows is crowded and rough. Energies are electronic, with no zero-point energy unless they say so. The slab is Co40Si80, with its lowest 72 atoms held, in a cell of 1.62 nm² by 27.5 Å, with a dipole correction. Its k-mesh is 2×2 shifted for structures and 2×2 shifted for energies, which are extrapolated from a Gaussian smearing of 0.2 eV. Each energy had a search for lower electronic states. rev-vdW-DF2's also tested for a magnet, and the other methods have spin only where it found one. Wavenumbers are with the slab held still, so by the reduced mass the stretch of a bond to one of its atoms is too low, by up to about half where that atom is much the lighter. Reactants and products are each at their lowest found, and apart, from runs that aren't among those timed here. For a metal complex that any cycle doses, a whole silane, H2, O2, O3 and N2O, that is only among the forms in which it lands from the gas. Free molecules and solids were relaxed in rev-vdW-DF2 too, in cells and meshes of their own, and each method has one cutoff for them and the slab. Atoms count as bonded within 1.22 times the sum of their covalent radii plus 0.1 Å, and hollows of different stacking aren't told apart.", "search": "The learned potential PET-MAD began 18 scans and 40 guesses with the bonds half made, and refined the lowest, which it also tried at 24 other places. Another learned potential climbed from 32 copies of the lowest tops. DFT tried 2 of the lowest paths, and a lower one may exist. Moves between sites and conformers are taken to be faster than the step. One calculator jumped between all these structures, which is the likely cause of any warning on its trajectory's energy.", "known_errors": ["Against 15 barriers of small molecules on Ru, Rh, Ir and NiAl, derived from measurements (three are those of functionals that match molecular beams, one of them RPBE), the mean absolute error was 0.41 eV (46% of the mean size) in rev-vdW-DF2, 0.50 (55%) in r²SCAN+rVV10, 0.35 (39%) in optB88-vdW and 0.16 (18%) in RPBE. On average rev-vdW-DF2 put the 7 from the gas 0.56 eV (77%) too low, the 5 splittings on the surface 0.29 eV (31%) too low and the 3 recombinations 0.28 eV (22%) too high. In rev-vdW-DF2, 29 differences between them of over 0.2 eV (0.87 on average) were 58% off, and 86% had the right sign. So rev-vdW-DF2 missed our pass mark (0.2 eV and 25%, with differences under 50% off and 85% right in sign). RPBE met it. Trends between faces are barely tested. No measured case had a halogen, a precursor or a large ligand, or was on Mo or a silicide.", "A random 162 steps were searched again on PET-MAD alone, about three times as hard and from another seed. In rev-vdW-DF2 its top was over 0.1 eV lower (about 14% of a typical barrier) in 24, and that much higher in 11. Only 10 of the lower ones were converged saddles that lead to the products, and those were at most 0.5 eV lower.", "As a test of the program alone, VASP made r²SCAN+rVV10 single points on the same structures for 1099 steps of smaller fragments without spin. Its barriers differed from our DFT code's by a mean 0.004 eV (0.6% of their mean size), and by at most 0.03."], "outcome": "The top is a saddle that was converged on DFT's forces, with a negative curvature along its mode. DFT relaxations from its two sides gave the structures before and after it. Those could stop at 0.05 eV/Å, so either may be a shelf and no true minimum. It's the highest point of a path of several stages, not all of which DFT followed. The reactants are still whole on both sides of this saddle, so it only changes how they're bound. A further search went on from there towards the products, and its top lies 0.01 eV lower in rev-vdW-DF2.", "top_above_the_reactants_eV": {"rev-vdW-DF2": 0.01, "r²SCAN+rVV10": 0.01, "optB88-vdW": 0.04, "RPBE": 0.08, "range": "0.07 eV, of values near zero (0.03 eV without RPBE)"}, "top_above_the_free_molecule_eV": {"rev-vdW-DF2": -0.97, "r²SCAN+rVV10": -1.22, "optB88-vdW": -1.07, "RPBE": 1.41, "range": "2.63 eV, 225% of their mean size (0.25 eV without RPBE)", "signs": "differ, but only by RPBE's"}, "reaction_energy_eV": {"rev-vdW-DF2": -2.24, "r²SCAN+rVV10": -2.33, "optB88-vdW": -2.17, "RPBE": -2.36, "range": "0.19 eV, 8% of their mean size (0.16 eV without RPBE)", "signs": "agree"}, "rates": {"about": "By transition-state theory, at kT/h over the highest in free energy of the top and the two sides, with no tunnelling, diffusion or count of equivalent paths. Where two fragments meet, a constant is per site, and is to be multiplied by both coverages. The adsorbate's atoms vibrate harmonically on a rigid slab, with imaginary modes and those under 50 cm⁻¹ raised to that, which understates the entropy of what is loosely bound.", "°C": [200, 300, 400], "forward": {"rev-vdW-DF2_zero_point_change_to_the_top_eV": -0.01, "rev-vdW-DF2_prefactor_over_the_top_at_300_°C_per_s": "1.9e+12", "log10_rate_constant_per_s": {"rev-vdW-DF2": [12.2, 12.2, 12.2], "r²SCAN+rVV10": [12.2, 12.2, 12.2], "optB88-vdW": [12.0, 12.0, 12.1], "RPBE": [11.5, 11.7, 11.8], "range": [0.7, 0.5, 0.4], "range_without_RPBE": [0.2, 0.2, 0.1]}}, "backward": {"rev-vdW-DF2_zero_point_change_to_the_top_eV": -0.04, "rev-vdW-DF2_prefactor_over_the_top_at_300_°C_per_s": "2.5e+11", "log10_rate_constant_per_s": {"rev-vdW-DF2": [-12.1, -8.0, -5.2], "r²SCAN+rVV10": [-13.1, -8.8, -5.8], "optB88-vdW": [-11.6, -7.6, -4.8], "RPBE": [-14.1, -9.6, -6.5], "range": [2.5, 2.0, 1.7], "range_without_RPBE": [1.5, 1.2, 1.0]}}, "from_the_gas": {"about": "Of an ideal gas that is trapped at every collision, and then either leaves or takes this step, on 15 sites a nm².", "collisions_per_site_and_s_at_10_Pa": [3600.0, 3300.0, 3000.0], "log10_chance_per_collision": {"rev-vdW-DF2": [0.0, -0.6, -1.7], "r²SCAN+rVV10": [0.0, 0.0, -0.2], "optB88-vdW": [0.0, -0.1, -1.0], "RPBE": [-24.1, -21.4, -19.5], "range": [24.1, 21.4, 19.3], "range_without_RPBE": [0.0, 0.6, 1.5]}}}, "in_rev-vdW-DF2": {"apart": {"SiI3N(C(CH3)(NCH3))(CH3)*": "N to 1 Si; C to 1 Si; I to 1 Co", "SiI2N(C(CH3)(NCH3))(CH3)*": "N to 1 Si; Si to 1 Co and 1 Si; I to 1 Co", "I*": "I to 1 Co and 1 Si"}, "along_the_path": {"before": {"eV_against_the_top_on_the_structures_mesh": -0.01, "parting_Si16–I19_Å": 2.49, "bonded": "N to 1 Si; C to 1 Si; I to 1 Co"}, "top": {"eV_against_the_top_on_the_structures_mesh": 0.0, "parting_Si16–I19_Å": 2.55, "bonded": "N to 1 Si; C to 1 Si; I to 1 Co"}, "after": {"eV_against_the_top_on_the_structures_mesh": -0.03, "parting_Si16–I19_Å": 2.65, "bonded": "N to 1 Si; C to 1 Si; I to 1 Co; I to 1 Co and 1 Si"}}, "at_the_top": {"bonds_to_the_slab_Å": {"N5–Si(s)": [1.77], "C6–Si(s)": [2.04], "I18–Co(s)": [2.64]}, "own_bonds_Å": {"C1–N5": 1.46, "N5–C6": 1.44, "C6–C7": 1.53, "C6–N11": 1.54, "N11–C12": 1.48, "N11–Si16": 1.71, "Si16–I17": 2.49, "Si16–I18": 2.49, "Si16–I19": 2.55}, "bader_charge_e": -1.14, "bader_charges_e": {"C1": 0.32, "N5": -1.39, "C6": 0.11, "C7": 0.01, "N11": -1.43, "C12": 0.29, "Si16": 1.91, "I17": -0.43, "I18": -0.32, "I19": -0.32}, "work_function_eV": {"clean": 5.1, "with_it": 4.45}, "d_band_centre_of_the_bonded_atoms_when_clean_eV": -1.15, "largest_move_of_a_slab_atom_Å": 0.23, "wavenumbers_cm-1": "5 22 33 46 49 68 75 87 93 108 145 159 175 187 217 246 256 260 277 311 338 354 381 407 439 467 623 683 815 865 999 1017 1028 1061 1074 1080 1142 1170 1186 1347 1382 1388 1405 1413 1422 1432 1436 1450 2881 2886 2927 2938 2944 2971 2975 2993 3026", "structure_Å": "C1 0.00 0.00 2.61; H2 0.93 0.58 2.74; H3 -0.32 -0.39 3.59; H4 -0.77 0.71 2.25; N5 0.16 -1.06 1.61; C6 0.91 -2.24 1.96; C7 2.05 -1.92 2.94; H8 2.65 -1.08 2.55; H9 1.65 -1.64 3.93; H10 2.72 -2.78 3.07; N11 -0.03 -3.29 2.57; C12 -1.35 -2.83 3.03; H13 -1.30 -2.27 3.98; H14 -2.02 -3.70 3.17; H15 -1.83 -2.20 2.26; Si16 0.38 -4.76 3.34; I17 0.43 -4.59 5.82; I18 2.59 -5.58 2.52; I19 -1.24 -6.64 2.78; Si(s) -0.52 -0.92 -0.01; Si(s) 1.72 -2.72 0.15; Co(s) 1.83 -5.09 0.03"}}, "notes": ["SiI3N(C(CH3)(NCH3))(CH3)* is taken as it lands from the gas, with no full bond from its Si to the slab. A form with one may be much lower, and may be the one in which it lands on another face.", "Whatever has over nine atoms other than H is in a wider cell than the rest. Each energy is taken against its own cell's clean slab.", "In RPBE the reactant lies above the free molecule at this structure, so that method's rates here mean little."], "doubts": ["Some of these results are doubtful; see the notes after them."], "notes_on_the_results": {"doubts": ["On a rigid slab the saddle has no imaginary mode, so its lowest one is left out of the rates."]}, "run_times": ["a search for a fragment's poses with the learned potential PET-MAD (139 atoms): 1,509 s on 16 vCPUs (Intel Xeon).", "a search for a step's saddles with the learned potential PET-MAD, 2 runs (139 atoms): 2,348 to 3,120 s each on 16 vCPUs (AMD EPYC, Intel Xeon).", "rev-vdW-DF2 search for a saddle and its ends in our DFT code, with the learned potential PET-MAD choosing the steps, 3 runs (139 atoms): 583 to 2,369 s each on 16 vCPUs (AMD EPYC, Intel Xeon).", "rev-vdW-DF2 relaxation of a slab in our DFT code (120 atoms): 55 s on 16 vCPUs (AMD EPYC).", "rev-vdW-DF2 single point on a slab in our DFT code, with a search for lower electronic states, 3 runs (120 to 139 atoms): 70 to 686 s each on 16 vCPUs (AMD EPYC, Intel Xeon).", "r²SCAN+rVV10 single point on a slab in our DFT code, with a search for lower electronic states, 2 runs (120 to 139 atoms): 239 to 763 s each on 16 vCPUs (AMD EPYC, Intel Xeon).", "optB88-vdW single point on a slab in our DFT code, with a search for lower electronic states, 2 runs (120 to 139 atoms): 33 to 60 s each on 16 vCPUs (AMD EPYC).", "RPBE single point on a slab in our DFT code, with a search for lower electronic states, 2 runs (120 to 139 atoms): 44 to 49 s each on 16 vCPUs (AMD EPYC).", "searches for saddles and their ends with a learned potential, and not DFT (139 atoms): 18 s on one shared H100.", "rev-vdW-DF2 force constants of an adsorbate by finite differences in our DFT code, 4 runs (139 atoms): 723 to 2,413 s each on 16 vCPUs (AMD EPYC, Intel Xeon)."]}